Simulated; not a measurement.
{"formula": "Cs3Mg2PaS6", "space_group": "C2/m", "property": "Bader charges", "method": {"name": "r²SCAN+rVV10, with Bader's analysis of the density", "program": "our DFT code", "known_error": "In our tests on over 100 crystals, our DFT code's and VASP's mean charges of an element differed by 0.01 e in the median, and by about 0.3 e at most, in perchlorates, where our DFT code's match a calculation with all the electrons."}, "notes": ["A Bader charge is not an oxidation state: in a salt it's usually smaller, and in an alloy it also counts how the atoms share the space.", "Our own script averages the atoms' charges, and gives any maximum of the density on a bond between two like atoms of a non-metal or metalloid to those atoms.", "The values leave out spin–orbit coupling.", "The remaining notes are on the crystal's structure and ground state.", "Few compounds of Pa have been made, so a missing competing phase is likelier than usual.", "The gap in r²SCAN+rVV10 is typically 20 to 30% too narrow, by our tests.", "With spin–orbit coupling a gap in r²SCAN+rVV10 is usually too narrow, so it needn't be nearer the real one than the gap without."], "values": {"mean_charges_e": {"Cs": 0.78, "Mg": 1.71, "Pa": 2.38, "S": -1.36}, "mean_basin_volumes_Å3": {"Cs": 33.4, "Mg": 6.1, "Pa": 18.7, "S": 31.5}}, "structure": {"cell": {"a": 6.796, "b": 11.783, "c": 8.307, "beta": 105.76}, "sites": [["Cs", "2a", 0, 0, 0], ["Cs", "4g", 0, 0.33, 0], ["Mg", "4h", 0, 0.1665, 0.5], ["Pa", "2d", 0, 0.5, 0.5], ["S", "4i", 0.2283, 0, 0.6788], ["S", "8j", 0.2251, 0.3343, 0.677]], "relaxed_in": "r²SCAN+rVV10", "starting_structure": "a calculated one from the Alexandria database"}, "ground_state": {"method": "r²SCAN+rVV10", "program": "our DFT code", "energy_above_hull_meV_per_atom": 19, "magnetic_order": "none"}, "run_times": {"this_property": ["Our DFT code, r²SCAN+rVV10 single point with Bader charges (12 atoms, 120 k-points): 15 s on 16 vCPUs (Intel Xeon)."]}}